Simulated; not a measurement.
{"formula": "NbIBrCl2", "space_group": "Immm", "property": "Bader charges", "method": {"name": "r²SCAN+rVV10, with Bader's analysis of the density", "program": "our DFT code", "known_error": "In our tests on over 100 crystals, our DFT code's and VASP's mean charges of an element differed by 0.01 e in the median, and by about 0.3 e at most, in perchlorates, where our DFT code's match a calculation with all the electrons."}, "notes": ["A Bader charge is not an oxidation state: in a salt it's usually smaller, and in an alloy it also counts how the atoms share the space.", "Our own script averages the atoms' charges, and gives any maximum of the density on a bond between two like atoms of a non-metal or metalloid to those atoms.", "The values leave out spin–orbit coupling.", "The remaining notes are on the crystal's structure and ground state.", "The gap of a halide in r²SCAN+rVV10 is typically 25 to 35% too narrow, by our tests."], "values": {"mean_charges_e": {"Nb": 1.87, "I": -0.27, "Br": -0.52, "Cl": -0.54}, "mean_basin_volumes_Å3": {"Nb": 13.2, "I": 38.6, "Br": 32.9, "Cl": 29.4}}, "structure": {"cell": {"a": 7.266, "b": 8.121, "c": 9.734}, "sites": [["Nb", "4e", 0.2181, 0, 0], ["I", "4i", 0, 0, 0.231], ["Br", "4j", 0.5, 0, 0.1816], ["Cl", "8n", 0.2369, 0.2852, 0]], "relaxed_in": "r²SCAN+rVV10", "starting_structure": "a calculated one from the Open Quantum Materials Database"}, "ground_state": {"method": "r²SCAN+rVV10", "program": "our DFT code", "energy_above_hull_meV_per_atom": 6, "magnetic_order": "none"}, "run_times": {"this_property": ["Our DFT code, r²SCAN+rVV10 single point with Bader charges (10 atoms, 5×5×5 k-mesh): 35 s on 4 vCPUs (Intel Xeon)."]}}